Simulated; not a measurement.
{"formula": "GdCrSeO6", "space_group": "P-31c", "property": "Mössbauer parameters", "of": {"nucleus": "155Gd"}, "method": {"name": "r²SCAN", "program": "dft", "known_error": "In our tests its isomer shifts missed 17 measured ones by 0.02 mm/s on average, of a range of 0.7."}, "notes": ["The parameters are for atoms at rest. Velocities are for the γ ray of 86.5 keV. They are calculated without the U, on the structure and in the magnetic order that r²SCAN+U gave. The coupling is eQVzz, for the ground level's tabulated quadrupole moment Q of +1270 mb (Stone, IAEA, INDC(NDS)-0833, 2021).", "The isomer shift is against a source in SmPd₃, from the density at the nucleus by a straight line that is fitted to the measured shifts of 17 sites. Thirteen of those sites are in closely related silicides, and none is in an oxide. In our tests on three metals, Vzz was 0.4 to 1.6 times the measured one.", "Spin–orbit coupling is left out, which can move the gradients at and beside Gd. In our tests it moved some heavy elements' by next to nothing, and Bi's in Bi₂Se₃ by over half.", "The gradients are those of the magnetic state, whose order, uneven filling of the orbitals or slight distortion can give a site a gradient or an asymmetry that the structure's symmetry forbids.", "The remaining notes are on the crystal's structure and ground state.", "In our tests on oxides, the gap in r²SCAN with a U missed measured ones by 0.5 eV on average, and was about as often too wide as too narrow.", "r²SCAN+U can choose the wrong magnetic order, or give one to a crystal that really has none."], "structure": {"cell": {"a": 4.985, "c": 9.812}, "sites": [["Gd", "2b", 0, 0, 0], ["Cr", "2c", "1/3", "2/3", 0.25], ["Se", "2d", "2/3", "1/3", 0.25], ["O", "12i", 0.0248, 0.3813, 0.6453]], "relaxed_in": "r²SCAN+U (U = 1 eV on Cr)", "starting_structure": "a calculated one from the Open Quantum Materials Database"}, "values": {"sites": {"Gd": {"isomer_shift_mm_per_s": 0.55, "quadrupole_coupling_mm_per_s": -5.36, "Vzz_1e21_V_per_m2": -12.2, "asymmetry": 0.0, "Vzz_axis": "along c"}}}, "ground_state": {"method": "r²SCAN+U", "program": "dft", "energy_above_hull_meV_per_atom": 42, "magnetic_order": "antiferromagnetic"}, "notes_on_the_results": {"notes": ["No hyperfine field is given, since in our tests at Eu and Gd its contact part was 3 to 8 times the whole measured field."]}, "run_times": {"this_property": ["r²SCAN single point, 2 runs (36 atoms, spin-polarised): 11 s (24 k-points) and 27 s (96 k-points) on 16 vCPUs.", "r²SCAN single point with electric field gradients (36 atoms, 96 k-points, spin-polarised): 41 s on 16 vCPUs (AMD EPYC).", "Together these used 21 vCPU-minutes."]}}